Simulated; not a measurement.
{"formula": "SnO", "space_group": "P4/nmm", "property": "a dopant's or impurity's charge states, levels and formation energy", "of": {"defect": "In on Sn's site"}, "series": ["Guests on Sn's site in SnO (P4/nmm)", "In on Sn's site in different crystals"], "results": {"r²SCAN+rVV10": {"method": {"name": "r²SCAN+rVV10 supercell at one k-point, searched from several starting structures in PBEsol, corrected for its size, and set against HSE06's band edges, with the energies of the states that are stable or nearly so from a larger supercell of 100 atoms at four k-points", "program": "VASP 6.6.1 for the supercells and the alignment of the band edges, and our DFT code for the host's permittivities, gap in HSE06 and competing phases, with our own scripts for the search, the relaxations and the size correction", "known_error": "As it's run here, 23 levels of single acceptors were 0.20 eV from measured ones on average, or 48% of their mean depth, and mostly too deep. It gave no value for 1 more, which may be the harder ones. For impurities of all sorts it missed our pass mark in Ge, since it lacked over a fifth of the levels and it often mistook the change from one guest to another: 29 levels were 24% of the gap off on average, and mostly too high. The tests of the method as it's run here weren't blind: the calculation, and our rules for which values count, were refined after results on those cases had been seen, though nothing was fitted to them. With earlier builds and no larger supercell, a blind test missed our pass mark on 15 acceptors, whose depths were 0.20 eV from measured ones on average (75% of the mean depth), and mostly too large. Formation energies were checked only for 8 interstitial 3d metals in Si, and were 0.43 eV (16%) from measured ones on average, and mostly too low.", "formation_energies": "They are VASP's, all raised by 0.02 eV, which is our DFT code's difference from it on single points at a charge of −1, each with its own elements. That is because VASP's PAW files here are lighter."}, "values": {"host_band_gap_in_HSE06_eV": 0.27, "stable_charges": [0, -1], "transition_levels": [{"charges": "0/-1", "rests_on": "a hydrogen-like model with r²SCAN's band mass", "above_valence_band_eV": 0.11, "below_conduction_band_eV": 0.16, "kind": "shallow acceptor"}], "formation_energy_with_fermi_level_at_valence_band_top_eV": {"0": 0.58, "-1": 0.69}, "formation_energy_with_fermi_level_in_mid_gap_eV": 0.56, "growth_for_these_energies": {"favours_the_defect": "most", "chemical_potentials_from_elements_at_0_K_eV": {"In": -0.38, "Sn": 0.0}, "in_equilibrium_with": ["the phases into which the crystal would decompose, in its place", "elemental Sn", "solid In₂O₃ from the Materials Project", "solid SnO₂ from the Materials Project"]}}, "bader_charges": {"method": "Bader's partition of r²SCAN+rVV10's density in our DFT code, on VASP's structures and spins, in units of e. They are usually much smaller than formal charges.", "by_the_cell's_charge": {"−1": {"guest": 0.82, "atom_that_it_replaces": 1.33, "nearest_neighbours": [{"element": "O", "count": 4, "mean_charge": -1.33, "in_the_perfect_crystal": -1.33}]}}}, "second_code": {"method": "Our DFT code repeated the stable states in r²SCAN+rVV10 as single points on VASP's structures and spins, with its own PAW files and its own energies of the elements. It then searched each for a lower electronic state, with the spin free and the atoms held. The structures, the band edges, any change in a larger supercell and any hydrogen-like estimate are taken from the first calculation, so those aren't checked.", "formation_energy_from_the_elements_in_mid_gap": {"VASP_eV": 0.15, "dft_eV": 0.18, "difference_as_percent": 15.6}, "search_by_charge": {"−1": "It found no state more than 0.05 eV lower."}}}, "HSE06": {"method": {"name": "HSE06 supercell at one k-point, with the atoms relaxed from where r²SCAN+rVV10 left them after a search in PBEsol, and corrected for its size, with r²SCAN+rVV10's changes of energy in a larger supercell of 100 atoms at four k-points", "program": "Our DFT code, after the semilocal runs in VASP 6.6.1, with our own scripts for the search, the relaxations and the size correction", "known_error": "As it's run here, 22 levels of single acceptors were 0.12 eV from measured ones on average, or 29% of their mean depth. It gave no value for 2 more, which may be the harder ones. For impurities of all sorts it missed our pass mark in Ge, since it lacked over a fifth of the levels and it often mistook the change from one guest to another: 30 levels were 24% of the gap off on average, and mostly too high. The tests of the method as it's run here weren't blind: the calculation, and our rules for which values count, were refined after results on those cases had been seen, though nothing was fitted to them."}, "values": {"host_band_gap_eV": 0.33, "stable_charges": [0, -1], "transition_levels": [{"charges": "0/-1", "rests_on": "a hydrogen-like model with r²SCAN's band mass", "above_valence_band_eV": 0.11, "below_conduction_band_eV": 0.22, "kind": "shallow acceptor"}]}}, "DD-RSH-CAM": {"method": {"name": "DD-RSH-CAM supercell at one k-point, with the atoms relaxed from where r²SCAN+rVV10 left them after a search in PBEsol, and corrected for its size, with r²SCAN+rVV10's changes of energy in a larger supercell of 100 atoms at four k-points", "program": "Our DFT code, after the semilocal runs in VASP 6.6.1, with our own scripts for the search, the relaxations and the size correction", "known_error": "As it's run here, 20 levels of single acceptors were 0.53 eV from measured ones on average, or 122% of their mean depth, and mostly too deep. We count that as a miss. It gave no value for 4 more, which may be the harder ones. For impurities of all sorts it missed our pass mark in Ge, since it lacked over a fifth of the levels and it often mistook the change from one guest to another: 30 levels were 23% of the gap off on average, and mostly too high. The tests of the method as it's run here weren't blind: the calculation, and our rules for which values count, were refined after results on those cases had been seen, though nothing was fitted to them."}, "values": {"stable_charges": null, "transition_levels": null}}}, "agreement": "The functionals r²SCAN+rVV10 and HSE06 agree that this defect can turn negative (an acceptor level), and that it is stable at a charge of 0 and −1. A level counts here however deep it is, and needn't dope the crystal. The defect has no settled list of charges in DD-RSH-CAM. The one level that can be compared is (0/−1): r²SCAN+rVV10 and HSE06 make it shallow by the same hydrogen-like model, and differ by 8% of the gap. Levels that aren't settled in DD-RSH-CAM are left out of this comparison, and may differ more. These results aren't independent: the hybrids start from r²SCAN+rVV10's structures and spins, or from each other's, and try no other charge, and r²SCAN+rVV10 takes HSE06's band edges.", "formation_energy_from_the_elements_in_mid_gap": {"about": "The guest comes from its element at 0 K, and any atom that it replaces returns to its own, so no compound limits their chemical potentials. The Fermi level is in the middle of HSE06's gap, and each method has its own lowest charge there. The elements have r²SCAN's structures and magnetic orders in each method, but for weak moments and moves worth under 0.05 eV, and any change that r²SCAN found in a larger supercell is added in each. Unless it's noted otherwise, the r²SCAN and rev-vdW-DF2 values are VASP's, shifted by our DFT code's difference from it on single points in r²SCAN. The HSE06 value comes from the same code and supercells as its levels, with no dispersion forces. The rev-vdW-DF2 value comes from single points in VASP on r²SCAN's structures and spins, at each charge within 0.5 eV of the lowest in r²SCAN. HSE06's and rev-vdW-DF2's formation energies haven't been checked against measurements.", "r²SCAN+rVV10": {"program": "VASP, shifted towards our DFT code", "charge": -1, "energy_eV": 0.18}, "HSE06": {"program": "our DFT code", "charge": -1, "energy_eV": 0.2, "by_charge_with_fermi_level_at_valence_band_top_eV": {"−1": 0.36}}, "rev-vdW-DF2": {"program": "VASP, shifted towards our DFT code", "charge": -1, "energy_eV": 0.29}, "agreement": {"on_the_sign": "they agree", "spread_eV": 0.11, "spread_as_percent_of_the_mean_size": 49}}, "explaining_quantities": {"about": "These are for the first supercell, and the charges that came out stable, except those whose energy is only an estimate. Each functional relaxes from the last one's structure, and stops once it's predicted to gain under 8 meV more (16 in r²SCAN, after its first step), so distances may be a few hundredths of an Å off its own minimum, or still the last one's. One k-point can split bonds that should be equal, by as much as 6% for a soft centre in a narrow gap, and so a splitting of that size doesn't show a real distortion. A guest's move off its site may be false too. Orbitals are Kohn–Sham ones at the supercell's one k-point, which misses the band edges, and count from that functional's own valence-band top with no correction for the cell's charge, so they aren't transition levels. The nearest atoms needn't all be bonded.", "host_band_edges_on_r²SCAN+rVV10's_structure_with_the_mean_potentials_aligned": {"r²SCAN+rVV10": {"valence_band_top_eV": 0.0, "conduction_band_bottom_eV": 0.03}, "HSE06": {"valence_band_top_eV": -0.16, "conduction_band_bottom_eV": 0.11}}, "host_static_permittivity_in_r²SCAN_principal_values": [12.6, 22.2, 22.2], "r²SCAN+rVV10": {"moments_and_shares": "within VASP's atomic spheres", "nearest_atoms_of_the_replaced_atom_Å": {"O": [2.22, 2.22, 2.22, 2.22]}, "by_charge": {"-1": {"no_atom_moved_in_this_functional": true, "nearest_atoms_Å": {"O": [2.36, 2.36, 2.36, 2.36]}, "guest_off_its_site_Å": 0.14, "largest_move_of_a_host_atom_Å": 0.07, "the_cell's_moment_μB": 0, "highest_filled_orbital": {"eV": -0.07, "percent_on_the_guest": 7}, "lowest_empty_orbital": {"eV": 1.14, "percent_on_the_guest": 2}}}}, "HSE06": {"moments_and_shares": "Hirshfeld's and Voronoi's, in our DFT code", "nearest_atoms_of_the_replaced_atom_Å": {"O": [2.21, 2.21, 2.21, 2.21]}, "by_charge": {"-1": {"no_atom_moved_in_this_functional": true, "nearest_atoms_Å": {"O": [2.35, 2.35, 2.35, 2.36]}, "guest_off_its_site_Å": 0.14, "largest_move_of_a_host_atom_Å": 0.07, "the_cell's_moment_μB": 0, "highest_filled_orbital": {"eV": -0.11, "percent_on_the_guest": 9}, "lowest_empty_orbital": {"eV": 1.52, "percent_on_the_guest": 2}}}}, "DD-RSH-CAM": {"moments_and_shares": "Hirshfeld's and Voronoi's, in our DFT code", "nearest_atoms_of_the_replaced_atom_Å": {"O": [2.2, 2.2, 2.2, 2.2]}, "by_charge": {"+1": {"is_settled": false, "nearest_atoms_Å": {"O": [2.27, 2.27, 2.28, 2.28]}, "guest_off_its_site_Å": 0.08, "largest_move_of_a_host_atom_Å": 0.05, "the_cell's_moment_μB": 0, "highest_filled_orbital": {"eV": -0.57, "percent_on_the_guest": 9}, "lowest_empty_orbital": {"eV": 0.52, "percent_on_the_guest": 13}}, "0": {"is_settled": false, "nearest_atoms_Å": {"O": [2.31, 2.31, 2.31, 2.31]}, "guest_off_its_site_Å": 0.1, "largest_move_of_a_host_atom_Å": 0.06, "the_cell's_moment_μB": 1, "moment_on_the_guest_μB": 0.14, "highest_filled_orbital": {"eV": -0.12, "percent_on_the_guest": 9}, "lowest_empty_orbital": {"eV": 0.54, "percent_on_the_guest": 13}}, "-1": {"is_settled": false, "nearest_atoms_Å": {"O": [2.35, 2.35, 2.35, 2.36]}, "guest_off_its_site_Å": 0.14, "largest_move_of_a_host_atom_Å": 0.08, "the_cell's_moment_μB": 0, "highest_filled_orbital": {"eV": -0.11, "percent_on_the_guest": 8}, "lowest_empty_orbital": {"eV": 1.77, "percent_on_the_guest": 2}}}}}, "structure": {"host": {"relaxed_in": "r²SCAN+rVV10", "relaxed_by": "our DFT code", "origin_choice": 2, "cell": {"a": 3.795, "c": 4.767}, "sites": [["Sn", "2c", 0.25, 0.25, 0.2403], ["O", "2a", 0.75, 0.25, 0]], "starting_structure": "a measured one from the Crystallography Open Database"}, "defect_in_r²SCAN+rVV10": {"supercell_vectors_Å": [[7.589, -3.795, 4.767], [3.795, 7.589, -4.767], [-3.795, 7.589, 4.767]], "the_16_nearest_atoms_from_the_guest_by_charge_Å": {"-1": [["O", 1.94, 0.0, -1.34], ["O", -1.95, -0.01, -1.33], ["O", -0.01, 1.95, -1.33], ["O", -0.01, -1.95, -1.33], ["Sn", 1.89, 1.89, 2.29], ["Sn", -1.89, 1.9, 2.3], ["Sn", 1.91, -1.89, 2.29], ["Sn", -1.89, -1.91, 2.3], ["Sn", 1.87, -1.89, -2.44], ["Sn", 1.88, 1.89, -2.43], ["Sn", -1.89, 1.88, -2.44], ["Sn", -1.89, -1.9, -2.43], ["Sn", 3.77, 0.0, -0.16], ["Sn", -3.77, 0.0, -0.16], ["Sn", 0.0, 3.78, -0.15], ["Sn", 0.01, -3.78, -0.15]]}}}, "notes": {"on all the methods": ["Charges from +1 to −1 were calculated, in a supercell of 48 atoms whose images lie 9.7 Å apart. There, at one mean-value k-point, away from Γ, VASP relaxed 19 defect structures with PBEsol, and then, with r²SCAN+rVV10, the best at each charge that the defect held. A relaxation stops, often at its first step in the second functional, once it is predicted to gain under 4 meV more in the first or 8 meV in the second (16 after its first step), and that gain is counted. One that runs out of steps may have up to 50 meV left. The size correction (after Kumagai and Oba) uses a static permittivity of 13 to 22 by axis. That permittivity may not be converged. Of the structures in PBEsol, 12 began from random distortions, at charges of +1, 0 and −1. Where PBEsol left other forms near the best there, the lowest few were relaxed in r²SCAN+rVV10 too. That stage found no clearly lower state that is counted.", "Every value leaves out spin–orbit coupling.", "The host was relaxed with its symmetry kept. On a coarser k-mesh that both codes took, VASP's gap with the supercell's PAW files differs from our DFT code's in HSE06 by +0.017 eV (+6.2%), and in DD-RSH-CAM by +0.030 eV (+8.4%).", "DD-RSH-CAM's share of exact exchange comes from the electronic permittivity in r²SCAN, and wasn't made self-consistent. Fitted to the screening in the random-phase approximation on r²SCAN's bands, its inverse range is 1.30 Å⁻¹.", "The search can still miss a lower structure. In 91 settled defects of a random sample, twelve further random starting structures at each charge that they held lowered the least energy at some Fermi level by over 0.1 eV in 11, in r²SCAN's first supercell. The median of those falls was 0.4 eV (17% of the gap), and the largest 1.9 eV. Counting unstable charges too, 27 of 424 states fell by over 0.1 eV. This record's values include no such further random structures.", "To scale any error here, 0.1 eV is 37% of this crystal's gap in HSE06. The tests and other runs of ours that the methods' notes cite mostly used earlier builds of the programs."], "on r²SCAN+rVV10": ["Aligned by the mean electrostatic potential, HSE06's valence-band top lies 0.16 eV below r²SCAN+rVV10's, and its conduction-band bottom 0.08 eV above r²SCAN+rVV10's, whose gap is 0.03 eV with the supercell's settings. Since its bands meet or nearly do, r²SCAN+rVV10's edges needn't be the same states as HSE06's, so whatever rests on them is rough. Unless it is said below, a deep level stays put while those edges move, so its depth changes by that edge's shift.", "With r²SCAN+rVV10, VASP also relaxed the states that are stable or nearly so in a larger supercell, of 100 atoms whose images lie 12.3 Å apart, and corrected them likewise. That changed their energies by +0.23 eV at +1, +0.11 eV at 0 and −0.01 eV at −1. In that cell they and the perfect crystal were last relaxed with four k-points in place of one, which by itself changed their energies by up to 0.01 eV, except that a state with a trapped or a widely spread carrier kept one, and takes that change from a state without it. The results include those changes, while the structures are the first cell's. Any other charge takes the change of the nearest one that was repeated. Counting from the valence-band top, the first cell alone gave (0/−1) shallow, about 0.11 eV from the valence-band top by a hydrogen-like model.", "The level (0/−1) is shallow: no deeper state of its hole was found by a search that began in PBEsol, and a hydrogen-like model with a calculated band mass of 2.6 free-electron masses binds it by roughly 0.11 eV.", "At a charge of −1, it has 4 O at 2.36 Å, where Sn had 4 O at 2.22 Å.", "These energies put the crystal 40 meV per atom above its competing phases of other formulas, so it is taken as level with them, which narrows the chemical potentials' range or fixes them.", "With the Fermi level at the valence-band top, the formation energy is 1.00 eV at a charge of +1. By these runs that charge is never stable, and in a larger cell the defect may not keep it.", "O₂ is taken as no richer than at 1000 K and 1 bar, and all else is at 0 K.", "The chemical potentials rest on energies at 0 K in r²SCAN+rVV10, by our DFT code, of the elements, the host and any competing phases, each relaxed within its symmetry and searched for lower magnetic states in small cells. Those phases were picked from lists of known and predicted crystals by earlier calculations and learned potentials' estimates, so one may have been missed. Unmeasured cells that seem to be only the host with a little of the guest weren't counted.", "Only the nearest neighbours are listed, so longer bonds may be left out."], "on HSE06": ["Our DFT code then relaxed the perfect cell and four of the defect's structures in HSE06, on the same lattice but without dispersion forces. The perfect cell's atoms moved by up to 0.02 Å, which gained 0.05 eV, and the defect's structures were given the same moves beforehand. The valence-band top and the gap of 0.33 eV are HSE06's by our DFT code for the crystal's own cell, whose atoms were relaxed likewise, but on a k-mesh and with its symmetry kept. That widened the gap by 0.06 eV.", "At each structure's end our DFT code searched for a lower electronic state, with the net spin free. The atoms were held in that search, so it can miss a state that is lower only once they have moved. For the states that count it found none more than 0.03 eV lower.", "With r²SCAN+rVV10, VASP also relaxed the states that are stable or nearly so in a larger supercell, of 100 atoms whose images lie 12.3 Å apart, and corrected them likewise. That changed their energies by +0.23 eV at +1, +0.11 eV at 0 and −0.01 eV at −1. In that cell they and the perfect crystal were last relaxed with four k-points in place of one, which by itself changed their energies by up to 0.01 eV, except that a state with a trapped or a widely spread carrier kept one, and takes that change from a state without it. HSE06 wasn't run in that cell, and its energies at those charges are given the same changes. Any other charge takes the change of the nearest one that was repeated.", "As the Fermi level rises through the gap, the defect's charge goes from 0 to −1. (0/−1) is shallow: no deeper state of its hole was found, and a hydrogen-like model with a calculated band mass of 2.6 free-electron masses binds it by roughly 0.11 eV. No positive state was found to be stable in the gap (though the crossing (+1/−1) lies only 0.06 eV inside the valence band).", "Counting from the valence-band top, the study from r²SCAN+rVV10's energies, in HSE06's gap of 0.27 eV on r²SCAN's structure, has (0/−1) shallow, about 0.11 eV from the valence-band top by a hydrogen-like model.", "At a charge of −1, it has 4 O at 2.35 Å, where Sn had 4 O at 2.21 Å.", "The defect's own relaxation in HSE06 gained 0.01 eV at +1, 0.00 eV at 0 and 0.00 eV at −1.", "A shallow level's depth isn't the hybrid's own, since the model takes the mass and permittivity that the study in r²SCAN used.", "Only the nearest neighbours are listed, so longer bonds may be left out."], "on DD-RSH-CAM": ["Our DFT code then relaxed the perfect cell and four of the defect's structures in DD-RSH-CAM, on the same lattice but without dispersion forces. The perfect cell's atoms moved by up to 0.03 Å, which gained 0.26 eV, and the defect's structures were given the same moves beforehand. The valence-band top and the gap of 0.56 eV are DD-RSH-CAM's by our DFT code for the crystal's own cell, whose atoms were relaxed likewise, but on a k-mesh and with its symmetry kept. That widened the gap by 0.20 eV. DD-RSH-CAM's share of exact exchange falls from 100% at short range to 13% at long range, which is the inverse of the crystal's electronic permittivity, and is half way between at 0.4 Å.", "At each structure's end our DFT code searched for a lower electronic state, with the net spin free. The atoms were held in that search, so it can miss a state that is lower only once they have moved. For the states that count it found none more than 0.03 eV lower.", "With r²SCAN+rVV10, VASP also relaxed the states that are stable or nearly so in a larger supercell, of 100 atoms whose images lie 12.3 Å apart, and corrected them likewise. That changed their energies by +0.23 eV at +1, +0.11 eV at 0 and −0.01 eV at −1. In that cell they and the perfect crystal were last relaxed with four k-points in place of one, which by itself changed their energies by up to 0.01 eV, except that a state with a trapped or a widely spread carrier kept one, and takes that change from a state without it. DD-RSH-CAM wasn't run in that cell, and its energies at those charges are given the same changes. Any other charge takes the change of the nearest one that was repeated.", "Its levels in DD-RSH-CAM aren't settled, since at a charge of +1 and 0 a carrier has a wide orbital, which in so small a cell gains up to 0.3 eV too much by exchange with itself.", "Counting from the valence-band top, the study from r²SCAN+rVV10's energies, in HSE06's gap of 0.3 eV, has (0/−1) shallow, about 0.11 eV from the valence-band top by a hydrogen-like model.", "These further numbers aren't settled. By DD-RSH-CAM's own states, at +1, 0 and −1, (+1/0) lies 0.00 eV above the valence-band top, and (0/−1) lies 0.15 eV above the valence-band top. The energy of so spread a hole depends on the cell. At its one k-point, the perfect crystal's highest filled level lies 0.26 eV below the valence-band top, and the hole gains up to 0.26 eV by exchange with itself."]}, "run_times": ["HSE06 single point, with a search for lower states, in our DFT code (48 atoms): 163 s on 8 vCPUs (AMD EPYC).", "HSE06 relaxation, with a search for lower states, in our DFT code, 5 runs (48 atoms): 127 to 637 s each on 8 vCPUs (AMD EPYC, Intel Xeon).", "HSE06 band edges of the host in our DFT code (4 atoms): 5 s on 16 vCPUs (AMD EPYC).", "HSE06 relaxation of the host's own cell in our DFT code (4 atoms): 30 s on 8 vCPUs (Intel Xeon).", "HSE06 band edges of the host in our DFT code (4 atoms): 15 s on 8 vCPUs (AMD EPYC).", "DD-RSH-CAM single point, with a search for lower states, in our DFT code (48 atoms): 249 s on 8 vCPUs (AMD EPYC).", "DD-RSH-CAM relaxation, with a search for lower states, in our DFT code, 5 runs (48 atoms): 233 to 729 s each on 8 vCPUs (AMD EPYC).", "DD-RSH-CAM band edges of the host in our DFT code (4 atoms): 12 s on 16 vCPUs (AMD EPYC).", "DD-RSH-CAM relaxation of the host's own cell in our DFT code (4 atoms): 20 s on 8 vCPUs (AMD EPYC).", "DD-RSH-CAM band edges of the host in our DFT code (4 atoms): 45 s on 8 vCPUs (Intel Xeon).", "HSE06 single point of a reference in our DFT code, 2 runs (1 to 2 atoms): 22 to 26 s each on 8 vCPUs (AMD EPYC).", "r²SCAN+rVV10 single point, with a search for lower states, in our DFT code, 2 runs (48 atoms): 29 s each on 8 vCPUs (AMD EPYC).", "r²SCAN+rVV10 single point of a reference in our DFT code, 2 runs (1 to 2 atoms): 4 s each on 8 vCPUs (AMD EPYC, Intel Xeon)."]}